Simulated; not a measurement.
{"formula": "Ba3InIr2O9", "space_group": "P6_3/mmc", "property": "Bader charges", "method": {"name": "r²SCAN, with Bader's analysis of the density", "program": "our DFT code", "known_error": "In our tests on over 100 crystals, our DFT code's and VASP's mean charges of an element differed by 0.01 e in the median, and by about 0.3 e at most, in perchlorates, where our DFT code's match a calculation with all the electrons."}, "notes": ["Sites are numbered by element in the order of the structure's list, and are given only where an element's atoms differ by 0.05 e or more.", "A Bader charge is not an oxidation state: in a salt it's usually smaller, and in an alloy it also counts how the atoms share the space.", "Our own script averages the atoms' charges, and gives any maximum of the density on a bond between two like atoms of a non-metal or metalloid to those atoms.", "Electrons between the atoms, as in an electride, count as an atom's unless the density has a maximum there.", "The values leave out spin–orbit coupling.", "The remaining notes are on the crystal's structure and ground state.", "Without a U, r²SCAN can turn an insulating oxide or halide with moments into a metal.", "r²SCAN can give a metal moments that are too large, or that the real one lacks, and can choose the wrong order."], "caution": "The crystal's structure or ground state is in some doubt; see the notes after the results.", "structure": {"cell": {"a": 5.827, "c": 14.366}, "sites": [["Ba", "2b", 0, 0, 0.25], ["Ba", "4f", "1/3", "2/3", 0.0876], ["In", "2a", 0, 0, 0], ["Ir", "4f", "1/3", "2/3", 0.6637], ["O", "6h", 0.5088, 0.0176, 0.25], ["O", "12k", 0.1736, 0.3472, 0.5845]], "relaxed_in": "r²SCAN", "starting_structure": "a calculated one from the Materials Project"}, "values": {"mean_charges_e": {"Ba": 1.61, "In": 2.05, "Ir": 1.81, "O": -1.17}, "charges_of_unlike_sites_e": {"O1": -1.06, "O2": -1.22}, "mean_basin_volumes_Å3": {"Ba": 22.1, "In": 10.6, "Ir": 11.2, "O": 12.4}}, "ground_state": {"method": "r²SCAN", "program": "our DFT code", "energy_above_hull_meV_per_atom": 0, "magnetic_order": "antiferromagnetic", "kind_of_order_is_decided_in_this_method": false}, "notes_on_the_results": {"notes": ["The remaining notes are on the crystal's structure and ground state.", "The magnetic order is undecided, since the lowest states are too close to rank with confidence."]}, "run_times": {"this_property": ["Our DFT code, r²SCAN single point with Bader charges (30 atoms, 324 k-points, spin-polarised): 1.9 min on 16 vCPUs (Intel Xeon)."]}}